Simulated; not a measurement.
{"formula": "BaUO2(PO4)F", "space_group": "P2_1/c", "property": "effective masses", "method": {"name": "r²SCAN without spin–orbit coupling or phonons, as the bare bands' conductivity masses, averaged over each edge's carriers at 300 K", "program": "The DFT code and BoltzTraP2 26.3.1"}, "notes": ["A carrier's mass is the harmonic mean over directions.", "The distance to the next band is the least at one k-point, among the states within 0.1 eV of the edge.", "A density-of-states mass gives the effective density of states at 300 K, and can lie under the conductivity mass where a band isn't parabolic.", "Values are capped at 50 mₑ. A heavier mass is only rough, and the interpolation's noise can make it far too light.", "In reality an actinide's 5f bands are much changed by spin–orbit coupling and by correlation, which are left out, so the figures for any edge that is made of them are only a rough guide.", "Coordinates of k are in the reciprocal axes of the conventional cell.", "The remaining notes are on the crystal's structure and ground state.", "Where empty 5f levels set the gap, that in r²SCAN can be far narrower than a hybrid functional's, and we haven't tested it against measurement.", "With spin–orbit coupling a gap in r²SCAN is usually too narrow, so it needn't be nearer the real one than the gap without."], "caution": "Some of these results are doubtful; see the notes after them.", "values": {"electron_mass_mₑ": "over 50", "electron_masses_by_direction_mₑ": {"along b": 40, "along a": "over 50", "along c": "over 50"}, "electron_density_of_states_mass_mₑ": 43, "effective_density_of_conduction_states_at_300_K_per_cm3": 7.1e+21, "conduction_bottom_at": "Γ", "distance_to_the_next_conduction_band_eV": 0.0, "hole_mass_mₑ": 8.3, "hole_masses_by_direction_mₑ": {"along a": 3.8, "along b": 16, "normal to the ab plane": 32}, "hole_density_of_states_mass_mₑ": 10, "effective_density_of_valence_states_at_300_K_per_cm3": 8.3e+20, "valence_top_at": "near k = (0.06, 0, −0.4)", "distance_to_the_next_valence_band_eV": 0.0}, "structure": {"cell": {"a": 6.679, "b": 8.315, "c": 10.913, "beta": 92.6}, "sites": [["Ba", "4e", 0.1678, 0.2299, 0.4917], ["U", "4e", 0.393, 0.6153, 0.2634], ["P", "4e", 0.0908, 0.5378, 0.7338], ["O", "4e", 0.0464, 0.5371, 0.8686], ["O", "4e", 0.0942, 0.5139, 0.3484], ["O", "4e", 0.1483, 0.7075, 0.6893], ["O", "4e", 0.2607, 0.0829, 0.208], ["O", "4e", 0.3867, 0.5264, 0.1139], ["O", "4e", 0.4225, 0.706, 0.4116], ["F", "4e", 0.4424, 0.1586, 0.8225]], "relaxed_in": "r²SCAN", "starting_structure": "a measured one from the Crystallography Open Database"}, "ground_state": {"method": "r²SCAN", "program": "dft", "energy_above_hull_meV_per_atom": 0, "magnetic_order": "none"}, "notes_on_the_results": {"notes": ["The conduction band comes within 0.02 eV of its bottom at a point near k = (0.06, 0, −0.4) too.", "Electrons, whose edge lies at Γ: 39.8 mₑ along b, 290 along a and 1300 along c, with a harmonic mean of 100. Their band comes within 0.02 eV of that edge at a point near k = (0.06, 0, −0.4), where the gap counts as direct. Their density-of-states mass, with all bands and valleys, is 43.2 mₑ. At the edge's own wavevector, the next band lies 0.01 eV higher. Among the states within 0.1 eV of the edge, that vertical distance falls to zero.", "Two bands meet at the valence top, to within 5 meV.", "With spin–orbit coupling the conduction bottom is at a point near k = (0, 0.12, 0.5), so the electrons' masses may differ from these.", "The remaining notes are on the crystal's structure and ground state.", "The ground state's band edges weren't searched for again with spin–orbit coupling, so its gap with that may be too wide."], "on_the_method": {"known_error": "We have no test on bands as narrow as its electrons' and holes', whose masses depend strongly on the functional, and whose real carriers often hop as small polarons."}}, "run_times": {"this_property": ["r²SCAN single point with band energies, 6 runs (40 atoms, 24 k-points): from 14 s (bands at 2 k-points) to 96 s (bands at 320 k-points) on 16 vCPUs (AMD EPYC), summing to 4.8 min.", "BoltzTraP2, band interpolation and Boltzmann transport (40 atoms, 28 bands, 280 irreducible k-points): 8 s on 4 vCPUs (AMD EPYC).", "Together these used 77 vCPU-minutes."]}}